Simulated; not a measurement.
{"formula": "InGaO3", "space_group": "P6_3/mmc", "property": "relaxed structure and ground state", "method": {"name": "vdW-DF2", "program": "VASP 6.6.1", "in_general": "The crystal is relaxed with density functional theory in VASP, a plane-wave PAW code, using vdW-DF2, a nonlocal van der Waals functional, with spin. DFT starts from a learned potential's guess (PET-MAD or PET-OMat) where that lies near the starting structure, and from the starting structure too where the guess goes far. A few collinear magnetic orders are tried wherever a moment survives, and the relaxation keeps the starting symmetry unless such an order lowers it. All this is at 0 K, for perfectly ordered crystals, without zero-point energy, spin–orbit coupling or a Hubbard U. VASP gives the energies, forces and stresses, and our own optimiser moves the atoms and the cell, with the stress corrected for the finite cutoff."}, "values": {"volume_Å3_per_atom": 12.61, "density_g_per_cm3": 6.12, "formation_energy_eV_per_atom": -1.823, "band_gap_eV": 0.93, "least_direct_gap_eV": 1.12, "magnetic_order": "none"}, "structure": {"cell": {"a": 3.421, "c": 12.442}, "sites": [["In", "2a", 0, 0, 0], ["Ga", "2c", "1/3", "2/3", 0.25], ["O", "2b", 0, 0, 0.25], ["O", "4f", "1/3", "2/3", 0.0872]], "relaxed_in": "vdW-DF2", "starting_structure": "a measured one from the Crystallography Open Database", "before_relaxation": {"space_group": "P6_3/mmc", "cell": {"a": 3.31, "c": 12.039}, "sites": [["In", "2a", 0, 0, 0], ["Ga", "2c", "1/3", "2/3", 0.25], ["O", "2b", 0, 0, 0.25], ["O", "4f", "1/3", "2/3", 0.0861]]}}, "measured": ["Measured at an unlisted temperature: a = 3.310 Å and c = 12.039 Å (Shannon and Prewitt, Journal of Inorganic and Nuclear Chemistry 30, 1389, 1968; COD 4031807). The relaxed volume is 10.4% larger. In the measured cell, the relaxed fractional coordinates put every atom within 0.02 Å of its measured place."], "notes_on_the_results": {"notes": ["Relaxed InGaO₃: space group P6_3/mmc, 10 atoms in the primitive cell, 12.61 Å³ per atom, 6.12 g/cm³", "Neighbours: In has 6 O at 2.25 Å [InO₆ octahedron, angles 81 to 99°]. Ga has 5 O (3 at 1.97 and 2 at 2.03 Å) [GaO₅ trigonal bipyramid]. O1 has 3 Ga at 1.97 Å. O2 has 1 Ga at 2.03 Å and 3 In at 2.25 Å. The shortest In–In distance is 3.42 Å, Ga–Ga 3.42 Å and In–Ga 3.68 Å.", "Formation energy: −1.823 eV per atom, from tetragonal In (space group I4/mmm), α-Ga (space group Cmce) and O₂ molecules.", "Magnetism: no moments survive from a start with parallel spins.", "Band gap (vdW-DF2): 0.93 eV, indirect, from a point near k = (0.25, 0, 0) to Γ. The least direct gap is 1.12 eV, at Γ. Here k is in the reciprocal axes of the conventional cell."]}, "run_times": {"this_calculation": ["VASP, vdW-DF2 single point, 2 runs (10 atoms): 50 s (243 k-points) and 53 s (54 k-points, spin-polarised, light settings) on 16 vCPUs (Intel Xeon).", "The learned potential PET-OMat, finite-difference Hessian to precondition DFT's relaxation, 2 runs (10 atoms): 7 to 8 s each on 4 vCPUs (Intel Xeon).", "VASP, vdW-DF2 relaxation, 2 runs (10 atoms, 3 steps): 87 s (54 k-points) and 1.9 min (98 k-points) on 16 vCPUs.", "VASP, vdW-DF2 single point with band energies (10 atoms, 243 k-points, bands at 122 k-points): 2.2 min on 16 vCPUs (AMD EPYC).", "Together these used 2.0 vCPU-hours."]}}